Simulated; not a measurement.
{"formula": "YNiGaGe2", "space_group": "Cmmm", "property": "Bader charges", "method": {"name": "r²SCAN, with Bader's analysis of the density", "program": "our DFT code", "known_error": "In our tests on over 100 crystals, our DFT code's and VASP's mean charges of an element differed by 0.01 e in the median, and by about 0.3 e at most, in perchlorates, where our DFT code's match a calculation with all the electrons."}, "notes": ["Sites are numbered by element in the order of the structure's list, and are given only where an element's atoms differ by 0.05 e or more.", "A Bader charge is not an oxidation state: in a salt it's usually smaller, and in an alloy it also counts how the atoms share the space.", "Our own script averages the atoms' charges, and gives any maximum of the density on a bond between two like atoms of a non-metal or metalloid to those atoms.", "Electrons between the atoms, as in an electride, count as an atom's unless the density has a maximum there."], "structure": {"cell": {"a": 4.083, "b": 21.88, "c": 4.025}, "sites": [["Y", "4i", 0, 0.1684, 0], ["Ni", "4j", 0, 0.3876, 0.5], ["Ga", "4j", 0, 0.0559, 0.5], ["Ge", "4i", 0, 0.4428, 0], ["Ge", "4j", 0, 0.284, 0.5]], "relaxed_in": "r²SCAN", "starting_structure": "a calculated one, made by putting other elements into a structure from the Materials Project or the Crystallography Open Database and relaxing it with the learned potential PET-OMat"}, "values": {"mean_charges_e": {"Y": 1.71, "Ni": -0.68, "Ga": 0.07, "Ge": -0.55}, "charges_of_unlike_sites_e": {"Ge1": -0.21, "Ge2": -0.88}, "mean_basin_volumes_Å3": {"Y": 15.5, "Ni": 15.2, "Ga": 17.0, "Ge": 21.1}}, "ground_state": {"method": "r²SCAN", "program": "our DFT code", "energy_above_hull_meV_per_atom": 20, "magnetic_order": "none"}, "run_times": {"this_property": ["Our DFT code, r²SCAN single point with Bader charges (10 atoms, 528 k-points): 40 s on 4 vCPUs (AMD EPYC)."]}}